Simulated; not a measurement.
{"formula": "Mg4Pd15Cu", "space_group": "P4/mmm", "property": "plasma frequency and Fermi velocity", "method": {"name": "r²SCAN", "program": "The DFT code and BoltzTraP2 26.3.1", "known_error": "In our tests on 28 metals, its plasma frequencies missed the measured ones by 13% in the median and were mostly too high, most of all in the magnets Fe and FeSn, at 1.7 and 2.6 times the measured."}, "notes": ["The sums over the Fermi surface are at 300 K, without spin–orbit coupling. The plasma frequency is Drude's, unscreened. All electrons are taken to have one mean free path λ, which isn't calculated. Correlations that make electrons heavier are left out."], "caution": "Some of these results are doubtful; see the notes after them.", "values": {"plasma_frequency_eV": 5.07, "rms_fermi_velocity_1e5_m_per_s": 3.86, "resistivity_times_mean_free_path_1e-16_ohm_m2": 9.31, "lowest_plasma_frequency_eV": 4.77, "highest_plasma_frequency_eV": 5.22, "resistivity_times_mean_free_path_along_best_axis_1e-16_ohm_m2": 8.93, "resistivity_times_mean_free_path_along_worst_axis_1e-16_ohm_m2": 10.2}, "structure": {"cell": {"a": 3.912, "c": 19.58}, "sites": [["Mg", "2g", 0, 0, 0.1965], ["Mg", "2g", 0, 0, 0.3987], ["Pd", "1c", 0.5, 0.5, 0], ["Pd", "2e", 0, 0.5, 0.5], ["Pd", "2h", 0.5, 0.5, 0.1966], ["Pd", "2h", 0.5, 0.5, 0.3986], ["Pd", "4i", 0, 0.5, 0.0956], ["Pd", "4i", 0, 0.5, 0.2975], ["Cu", "1a", 0, 0, 0]], "relaxed_in": "r²SCAN", "starting_structure": "a calculated one from the Alexandria database"}, "ground_state": {"method": "r²SCAN", "program": "dft", "energy_above_hull_meV_per_atom": 14, "magnetic_order": "none"}, "notes_on_the_results": {"notes": ["The plasma frequency is 5.22 eV in the ab plane and 4.77 along c, with a root mean square of 5.07. On their own k-mesh, these sums have 0.99 states per eV and atom at the Fermi level.", "The resistivity times λ is 8.93 × 10⁻¹⁶ Ω m² in the ab plane and 10.2 along c, with a harmonic mean of 9.31.", "A check of the slopes at some points suggests that the interpolation makes the plasma frequency about 4% too low."]}, "run_times": {"this_property": ["r²SCAN single point with band energies, 74 runs (20 atoms, 144 k-points): from 12 s (bands at 84 k-points) to 3.8 min (bands at 320 k-points) on 16 vCPUs, summing to 81 min.", "BoltzTraP2, band interpolation and Boltzmann transport, 6 runs (20 atoms, 15 bands): from 7 s (44 irreducible k-points) to 91 s (3,125 irreducible k-points) on 4 vCPUs (Intel Xeon), summing to 2.6 min.", "BoltzTraP2, band interpolation and Boltzmann transport, 2 runs (20 atoms, 15 bands): 5.4 min (8,330 irreducible k-points) and 30 min (17,019 irreducible k-points) on 32 vCPUs (AMD EPYC).", "Together these used 41 vCPU-hours."]}}